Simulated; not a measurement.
{"formula": "MgCdSe2", "space_group": "Cm", "property": "Pockels effect", "method": {"name": "r²SCAN perturbation theory for χ⁽²⁾, the Raman tensors and the Born charges, and r²SCAN+rVV10 finite displacements for the vibrations at Γ, in a clamped cell at 0 K and at low optical frequency", "program": "The DFT code, with our own scripts for combining those by Veithen, Gonze and Ghosez's formula", "known_error": "In our tests on ten bulk crystals with gaps over 1.5 eV in r²SCAN, a main entry was typically 16% from the measured one and 0.6 to 1.3 times it, but three or four times off against films of AlN and GaN, and other entries were rougher."}, "notes": ["r is in Voigt's notation, with x along a, y along b and z normal to both. Symmetry gives the entries that aren't listed, and all change sign in the inverted crystal.", "Each largest value is over all polarisations of the light and directions of the field. The field's sense, which isn't given, is the one that makes r positive, and its parts' signs follow that.", "A field E changes the refractive index n by −n³rE/2.", "The electrons' and the ions' parts are given for the six largest entries only.", "The remaining notes are on the crystal's structure and ground state.", "The gap in r²SCAN+rVV10 is typically 20 to 30% too narrow, by our tests."], "structure": {"cell": {"a": 14.108, "b": 4.259, "c": 7.348, "beta": 100.14}, "sites": [["Mg", "2a", 0, 0, 0], ["Mg", "2a", 0.2521, 0, 0.752], ["Cd", "2a", 0.5024, 0, 0.5028], ["Cd", "2a", 0.7501, 0, 0.2446], ["Se", "2a", 0.068, 0, 0.6984], ["Se", "2a", 0.312, 0, 0.4428], ["Se", "2a", 0.5593, 0, 0.1789], ["Se", "2a", 0.8154, 0, 0.9283]], "relaxed_in": "r²SCAN+rVV10", "starting_structure": "a calculated one from the Alexandria database"}, "values": {"largest_r_pm_per_V": 2.81, "largest_n3r_pm_per_V": 32.7, "largest_n3r_over_the_permittivity_along_the_field_pm_per_V": 4.09, "of_the_largest_r": {"light_polarised": "at θ = 79° from z and φ = 0° from x", "field": "at θ = 83° from z and φ = 0° from x", "electrons_part_pm_per_V": 2.27, "ions_part_pm_per_V": 0.54, "clamped_permittivity_along_the_field": 8.0, "vibrations_that_give_most": [{"frequency_cm-1": 76, "part_pm_per_V": 0.66, "kinetic_energy": "55% on Se, 28% on Cd and 16% on Mg"}]}, "r_pm_per_V": {"r11": 2.58, "r42": -2.13, "r23": -2.05, "r31": -1.29, "r53": -1.24, "r62": -1.07, "r21": -1.07, "r51": 0.94, "r33": 0.9, "r13": 0.8}, "electrons_parts_pm_per_V": {"r11": 2.07, "r42": -1.67, "r23": -1.65, "r31": -1.14, "r53": -1.14, "r62": -0.91}, "ions_parts_pm_per_V": {"r11": 0.51, "r42": -0.46, "r23": -0.4, "r31": -0.16, "r53": -0.1, "r62": -0.16}, "refractive_indices_for_light_polarised": {"at θ = 61° from z and φ = 0° from x": 2.267, "at θ = 29° from z and φ = 180° from x": 2.272, "along b": 2.282}}, "ground_state": {"method": "r²SCAN+rVV10", "program": "dft", "energy_above_hull_meV_per_atom": 13, "magnetic_order": "none"}, "notes_on_the_results": {"notes": ["The electrons' response keeps r²SCAN's own gap, which is about 2.1 eV on its k-mesh, though a mesh can miss the band edges. The cell is clamped, as above its acoustic resonances, so the part that a piezoelectric strain adds is left out.", "The product n³r is largest for about the same light and field as r.", "The ratio of n³r to the clamped permittivity along the field is largest for about the same light and field as r."]}, "run_times": {"this_property": ["r²SCAN DFPT Raman tensors and χ⁽²⁾ with their ground state (8 atoms, 108 k-points, 600-point k-mesh for the density and further k-points of its own for the field's response): 15 min on 16 vCPUs (Intel Xeon).", "r²SCAN+rVV10 finite-difference Γ-point phonons with their ground state (8 atoms, 80 k-points): 1.8 min on 16 vCPUs (AMD EPYC).", "r²SCAN DFPT permittivity and Born charges with their ground state (8 atoms, 80 k-points, 360-point k-mesh for the density and further k-points of its own for the field's response): 80 s on 16 vCPUs (AMD EPYC).", "Together these used 4.8 vCPU-hours."]}}